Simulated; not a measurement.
{"formula": "Ba2BiTe4", "space_group": "C2/m", "property": "Bader charges", "method": {"name": "r²SCAN+rVV10, with Bader's analysis of the density", "program": "our DFT code", "known_error": "In our tests on over 100 crystals, our DFT code's and VASP's mean charges of an element differed by 0.01 e in the median, and by about 0.3 e at most, in perchlorates, where our DFT code's match a calculation with all the electrons."}, "notes": ["Sites are numbered by element in the order of the structure's list, and are given only where an element's atoms differ by 0.05 e or more.", "A Bader charge is not an oxidation state: in a salt it's usually smaller, and in an alloy it also counts how the atoms share the space.", "Our own script averages the atoms' charges, and gives any maximum of the density on a bond between two like atoms of a non-metal or metalloid to those atoms.", "Electrons between the atoms, as in an electride, count as an atom's unless the density has a maximum there.", "The values leave out spin–orbit coupling."], "values": {"mean_charges_e": {"Ba": 1.39, "Bi": 0.67, "Te": -0.86}, "charges_of_unlike_sites_e": {"Te1": -1.14, "Te2": -0.59}, "mean_basin_volumes_Å3": {"Ba": 28.9, "Bi": 27.1, "Te": 43.6}}, "structure": {"cell": {"a": 12.625, "b": 4.68, "c": 9.631, "beta": 114.25}, "sites": [["Ba", "4i", 0.3363, 0, 0.3393], ["Bi", "2a", 0, 0, 0], ["Te", "4i", 0.0609, 0, 0.3514], ["Te", "4i", 0.3278, 0, 0.967]], "relaxed_in": "r²SCAN+rVV10", "starting_structure": "a calculated one from the Alexandria database"}, "ground_state": {"method": "r²SCAN+rVV10", "program": "our DFT code", "energy_above_hull_meV_per_atom": 97, "magnetic_order": "none"}, "run_times": {"this_property": ["Our DFT code, r²SCAN+rVV10 single point with Bader charges (7 atoms, 432 k-points): 16 s on 16 vCPUs (AMD EPYC)."]}}